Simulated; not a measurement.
{"series": "Ni_i in monolayer MoS₂", "what_changes": "the biaxial strain", "about": "These values are gathered from the members' own records, and the series may have further members that aren't given here. A pair of members is compared in the methods that have both. The methods disagree on it if two put it in opposite orders, each by more than any stated margin, and it's otherwise too close to tell if one is within that margin. Signs are counted likewise. A percentage is null where the mean size is within the margin. Agreement between methods doesn't show that they're right.", "quantities": [{"quantity": "the neutral defect's formation energy, with every element from its own phase, in eV", "methods_and_checks": ["Plane-wave DFT, of single defects or pairs in free-standing monolayers, in cells of 72 to 252 sites at Γ, with no spin–orbit coupling. Each charge's lowest shape and spin was searched for, and charged cells are corrected to a lone defect. HSE06, r²SCAN+rVV10 and rev-vdW-DF2 are relaxed on their own lattices. The screened hybrid, whose exact exchange follows the sheet's screening, is a single point on HSE06's structure. X_Y is X on a site of Y, v a vacancy, ad an adatom and i an interstitial. The levels missed their lab check, by about 15% of the gap against 12 that were measured on substrates, and ordered those no better than chance. HSE06's type of doping was right in 24 of 26 cases. No formation energy was checked against a measurement."], "members": [{"member": "0%", "note": "Its reservoir is a metal that HSE06 suits poorly. At the charge 0 the same atoms were 5.5 eV lower as another defect, in HSE06, which isn't counted.", "HSE06": 6.96, "r²SCAN+rVV10": 6.53, "rev-vdW-DF2": 6.35}, {"member": "+2%", "note": "Its reservoir is a metal that HSE06 suits poorly. At the charge 0, r²SCAN+rVV10 has another shape or spin than HSE06, and rev-vdW-DF2 starts from that. At the charge 0 the same atoms were 3.1 eV lower as another defect, in HSE06, which isn't counted.", "HSE06": 4.52, "r²SCAN+rVV10": 4.59, "rev-vdW-DF2": 4.64}, {"member": "+4%", "note": "Its reservoir is a metal that HSE06 suits poorly. At the charge 0 the same atoms were 1.9 eV lower as another defect, in HSE06, which isn't counted.", "HSE06": 3.24, "r²SCAN+rVV10": 3.51, "rev-vdW-DF2": 3.69}], "agreement": {"margin": 0.1, "all methods": {"on_each_member's_sign": {"agree": 3, "disagree": 0}, "on_each_pair's_order": {"agree": 3, "disagree": 0}}, "r²SCAN+rVV10 against HSE06": {"on_each_member's_sign": {"agree": 3, "disagree": 0}, "on_each_pair's_order": {"agree": 3, "disagree": 0}, "mean_difference": -0.03, "mean_absolute_difference_as_percent_of_the_mean_size": 5.2, "mean_absolute_difference_in_changes_between_members_as_percent_of_their_mean_size": 18.8}, "rev-vdW-DF2 against HSE06": {"on_each_member's_sign": {"agree": 3, "disagree": 0}, "on_each_pair's_order": {"agree": 3, "disagree": 0}, "mean_difference": -0.0133, "mean_absolute_difference_as_percent_of_the_mean_size": 8.0, "mean_absolute_difference_in_changes_between_members_as_percent_of_their_mean_size": 28.5}}}, {"quantity": "the (+1/0) level, in eV above the middle of each method's own gap", "methods_and_checks": ["Plane-wave DFT, of single defects or pairs in free-standing monolayers, in cells of 72 to 252 sites at Γ, with no spin–orbit coupling. Each charge's lowest shape and spin was searched for, and charged cells are corrected to a lone defect. HSE06, r²SCAN+rVV10 and rev-vdW-DF2 are relaxed on their own lattices. The screened hybrid, whose exact exchange follows the sheet's screening, is a single point on HSE06's structure. X_Y is X on a site of Y, v a vacancy, ad an adatom and i an interstitial. The levels missed their lab check, by about 15% of the gap against 12 that were measured on substrates, and ordered those no better than chance. HSE06's type of doping was right in 24 of 26 cases. No formation energy was checked against a measurement."], "members": [{"member": "0%", "note": "HSE06's gap is 2.22 eV. At the charge +1 the same atoms were 5.1 eV lower as another defect, in r²SCAN+rVV10's rough search, which isn't counted. At the charge 0 the same atoms were 5.5 eV lower as another defect, in HSE06, which isn't counted.", "HSE06": -0.75, "screened hybrid": -0.72, "r²SCAN+rVV10": -0.73, "rev-vdW-DF2": -0.79}, {"member": "+2%", "note": "HSE06's gap is 1.75 eV. At the charge 0, r²SCAN+rVV10 has another shape or spin than HSE06, and rev-vdW-DF2 starts from that. At the charge +1 the same atoms were 2.6 eV lower as another defect, in r²SCAN+rVV10's rough search, which isn't counted. At the charge 0 the same atoms were 3.1 eV lower as another defect, in HSE06, which isn't counted.", "HSE06": -0.61, "screened hybrid": -0.24, "r²SCAN+rVV10": -0.33, "rev-vdW-DF2": -0.21}, {"member": "+4%", "note": "HSE06's gap is 1.29 eV. At the charge +1 the same atoms were 2.0 eV lower as another defect, in r²SCAN+rVV10's rough search, which isn't counted. At the charge 0 the same atoms were 1.9 eV lower as another defect, in HSE06, which isn't counted.", "HSE06": -0.59, "screened hybrid": -0.48, "r²SCAN+rVV10": -0.48, "rev-vdW-DF2": -0.42}], "agreement": {"margin": 0.1, "all methods": {"on_each_member's_sign": {"agree": 3, "disagree": 0}, "on_each_pair's_order": {"agree": 2, "disagree": 0, "too_close_to_tell": 1}}, "screened hybrid against HSE06": {"on_each_member's_sign": {"agree": 3, "disagree": 0}, "on_each_pair's_order": {"agree": 2, "disagree": 0, "too_close_to_tell": 1}, "mean_difference": 0.17, "mean_absolute_difference_as_percent_of_the_mean_size": 26.2, "mean_absolute_difference_in_changes_between_members_as_percent_of_their_mean_size": 212.5}, "r²SCAN+rVV10 against HSE06": {"on_each_member's_sign": {"agree": 3, "disagree": 0}, "on_each_pair's_order": {"agree": 2, "disagree": 0, "too_close_to_tell": 1}, "mean_difference": 0.137, "mean_absolute_difference_as_percent_of_the_mean_size": 21.0, "mean_absolute_difference_in_changes_between_members_as_percent_of_their_mean_size": 162.5}, "rev-vdW-DF2 against HSE06": {"on_each_member's_sign": {"agree": 3, "disagree": 0}, "on_each_pair's_order": {"agree": 2, "disagree": 0, "too_close_to_tell": 1}, "mean_difference": 0.177, "mean_absolute_difference_as_percent_of_the_mean_size": 31.3, "mean_absolute_difference_in_changes_between_members_as_percent_of_their_mean_size": 275.0}}}, {"quantity": "the (0/-1) level, in eV above the middle of each method's own gap", "methods_and_checks": ["Plane-wave DFT, of single defects or pairs in free-standing monolayers, in cells of 72 to 252 sites at Γ, with no spin–orbit coupling. Each charge's lowest shape and spin was searched for, and charged cells are corrected to a lone defect. HSE06, r²SCAN+rVV10 and rev-vdW-DF2 are relaxed on their own lattices. The screened hybrid, whose exact exchange follows the sheet's screening, is a single point on HSE06's structure. X_Y is X on a site of Y, v a vacancy, ad an adatom and i an interstitial. The levels missed their lab check, by about 15% of the gap against 12 that were measured on substrates, and ordered those no better than chance. HSE06's type of doping was right in 24 of 26 cases. No formation energy was checked against a measurement."], "members": [{"member": "0%", "note": "Its atoms didn't stay as named."}, {"member": "+2%", "note": "HSE06's gap is 1.75 eV. At the charge 0, r²SCAN+rVV10 has another shape or spin than HSE06, and rev-vdW-DF2 starts from that. At the charge 0 the same atoms were 3.1 eV lower as another defect, in HSE06, which isn't counted.", "HSE06": 0.58, "screened hybrid": 0.55, "r²SCAN+rVV10": 0.54, "rev-vdW-DF2": 0.57}, {"member": "+4%", "note": "HSE06's gap is 1.29 eV. At the charge 0 the same atoms were 1.9 eV lower as another defect, in HSE06, which isn't counted. At the charge -1 the same atoms were 1.7 eV lower as another defect, in r²SCAN+rVV10's rough search, which isn't counted.", "HSE06": 0.55, "screened hybrid": 0.53, "r²SCAN+rVV10": 0.45, "rev-vdW-DF2": 0.38}], "agreement": {"margin": 0.1, "all methods": {"on_each_member's_sign": {"agree": 2, "disagree": 0}, "on_each_pair's_order": {"agree": 0, "disagree": 0, "too_close_to_tell": 1}}, "screened hybrid against HSE06": {"on_each_member's_sign": {"agree": 2, "disagree": 0}, "on_each_pair's_order": {"agree": 0, "disagree": 0, "too_close_to_tell": 1}, "mean_difference": -0.025, "mean_absolute_difference_as_percent_of_the_mean_size": 4.4, "mean_absolute_difference_in_changes_between_members_as_percent_of_their_mean_size": null}, "r²SCAN+rVV10 against HSE06": {"on_each_member's_sign": {"agree": 2, "disagree": 0}, "on_each_pair's_order": {"agree": 0, "disagree": 0, "too_close_to_tell": 1}, "mean_difference": -0.07, "mean_absolute_difference_as_percent_of_the_mean_size": 12.4, "mean_absolute_difference_in_changes_between_members_as_percent_of_their_mean_size": null}, "rev-vdW-DF2 against HSE06": {"on_each_member's_sign": {"agree": 2, "disagree": 0}, "on_each_pair's_order": {"agree": 0, "disagree": 0, "too_close_to_tell": 1}, "mean_difference": -0.09, "mean_absolute_difference_as_percent_of_the_mean_size": 15.9, "mean_absolute_difference_in_changes_between_members_as_percent_of_their_mean_size": null}}}]}